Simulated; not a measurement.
{"formula": "BaZnMo2O8", "space_group": "P-3m1", "property": "effective masses", "method": {"name": "r²SCAN without spin–orbit coupling or phonons, as the bare bands' conductivity masses, averaged over each edge's carriers at 300 K", "program": "The DFT code and BoltzTraP2 26.3.1"}, "notes": ["A carrier's mass is the harmonic mean over directions.", "The distance to the next band is the least at one k-point, among the states within 0.1 eV of the edge.", "Coordinates of k are in the reciprocal axes of the conventional cell.", "The remaining notes are on the crystal's structure and ground state.", "In a wide-gap oxide of Ti, V, Nb, Ta, Mo or W, the gap in r²SCAN is typically 0 to 15% below the measured edge of absorption, by our tests."], "caution": "Some of these results are doubtful; see the notes after them.", "values": {"electron_mass_mₑ": 5.5, "electron_masses_by_direction_mₑ": {"in the ab plane": 4.0, "along c": 20}, "electron_density_of_states_mass_mₑ": 14, "effective_density_of_conduction_states_at_300_K_per_cm3": 1.3e+21, "conduction_bottom_at": "near k = (0, 0.44, 0.26)", "distance_to_the_next_conduction_band_eV": 0.0, "hole_mass_mₑ": 2.8, "hole_masses_by_direction_mₑ": {"in the ab plane": 2.1, "along c": 11}, "hole_density_of_states_mass_mₑ": 8.3, "effective_density_of_valence_states_at_300_K_per_cm3": 6e+20, "valence_top_at": "L", "distance_to_the_next_valence_band_eV": 0.03}, "structure": {"cell": {"a": 5.728, "c": 7.118}, "sites": [["Ba", "1a", 0, 0, 0], ["Zn", "1b", 0, 0, 0.5], ["Mo", "2d", "1/3", "2/3", 0.2471], ["O", "2d", "1/3", "2/3", 0.0014], ["O", "6i", 0.1626, 0.8374, 0.3195]], "relaxed_in": "r²SCAN", "starting_structure": "a calculated one from the Alexandria database"}, "ground_state": {"method": "r²SCAN", "program": "dft", "energy_above_hull_meV_per_atom": 33, "magnetic_order": "none"}, "notes_on_the_results": {"notes": ["HSE06 puts the valence top at Γ, so the holes' masses may differ from these."], "on_the_method": {"known_error": "We have no test on bands as narrow as its electrons', whose masses depend strongly on the functional, and whose real carriers often hop as small polarons, while in our tests the holes' masses of nine semiconductors were 13% off HSE06's."}}, "run_times": {"this_property": ["r²SCAN single point with band energies, 3 runs (12 atoms, 4×4×4 k-mesh): from 8 s (bands at 2 k-points) to 14 s (bands at 38 k-points) on 4 vCPUs (AMD EPYC), summing to 32 s.", "r²SCAN single point with band energies, 4 runs (12 atoms, 4×4×4 k-mesh): from 11 s (bands at 225 k-points) to 19 s (bands at 320 k-points) on 16 vCPUs (AMD EPYC), summing to 58 s.", "BoltzTraP2, band interpolation and Boltzmann transport (12 atoms, 8 bands, 501 irreducible k-points): 20 s on 4 vCPUs (AMD EPYC).", "Together these used 19 vCPU-minutes."]}}